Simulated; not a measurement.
{"title": "A matched pair for the selective deposition of HfO₂: Hf(NO₃)₄, with aniline as the inhibitor, on Cu(111) and on SiO₂", "precursor": "Hf(NO₃)₄ [tetrakis(nitrato)hafnium]", "inhibitor": "aniline", "co-reactant": "H₂O [water]", "series": ["Selective deposition: each precursor, after aniline, on two surfaces. The first is bare Cu(111), and the second is amorphous SiO₂ with 4.1 OH per nm²", "Selective deposition: Hf(NO₃)₄ [tetrakis(nitrato)hafnium], after each inhibitor, on two surfaces. The first is bare Cu(111), and the second is amorphous SiO₂ with 4.1 OH per nm²"], "method": "Plane-wave PAW DFT, on periodic slabs. Learned potentials quenched any glass and proposed the poses and paths, and r²SCAN+rVV10 refined the lowest, so it gives the structures, bond lengths and charges. The other functionals' energies are single points on those structures, with hybrids only where the slab has a gap. A lower pose or path may exist, and only a few sorts of first reaction were searched. On a layer those were up to three sorts at what is left of the surface, and one attack on the inhibitor.", "known_errors": "Such calculations failed our test of whether they predict a measured selectivity. A kinetic rule, which we fixed beforehand, turned their energies into a call of growth on one surface, on the other, or with no selectivity. It was right for 22 of 50 published cases (44%), where always saying “no selectivity” is right for 25. Of the 25 selective cases it got 6 and had 3 backwards, and it called 9 of the other 25 selective. Where all the functionals agreed it was right for 19 of 38. On 24 further cases it got 11, as does that same guess. This tests the slabs, the energies and that rule together, and says nothing of any one energy's accuracy. The simpler comparisons of rates that are given here weren't tested themselves, and neither they nor the methods' agreement should be read as a forecast of whether or where a film grows. Each surface is one small, ideal patch, which is taken to stay as it is. A rate is that of the most reactive site that was found, however scarce, so a face with few such sites can seem as reactive as one with many. Steps, grain boundaries, dirt, later reactions, the precursor's decomposition in the gas and the growth of nuclei are left out, so a ratio of first steps' rates isn't a film's selectivity. This method's transition states missed our check against measurements: r²SCAN+rVV10 put 18 of 19, mostly of small molecules on silicon and metals, lower against the gas than experiments do, and was off by 0.38 eV on average (76% of their mean size, or 3.7 decades in a rate at 250 °C), and rev-vdW-DF2 by 0.30 eV (59%). A second check judged r²SCAN+rVV10's mean errors by pass marks that we fixed beforehand. Its measurements are mostly of small molecules, and its desorptions mostly of weakly bound ones, near 200 K. The 55 free-energy barriers to desorption from metals were 22% off, mostly too high, which passes, but is no better than guessing one value for all (rev-vdW-DF2 was 30% off, mostly too low, and misses). Without Au and Ag r²SCAN+rVV10's error is 32%, which would miss. The 31 on bare oxides and graphite were 18% off, which passes (rev-vdW-DF2 was 29% off, and misses). The 20 prefactors of desorption were 1.5 decades off, mostly too high, which only just passes, but is no better than guessing one value for all. The 16 free-energy barriers to a first reaction on metals were 26% off, mostly too low, which misses (rev-vdW-DF2 was 26% off, mostly too low, and misses). The 14 free-energy barriers to a layer's decomposition on metals were 51% off, mostly too high, which misses, and is no better than guessing one value for all (rev-vdW-DF2 was 50% off, and misses). The worst was four times too high, in a perfect layer that left its fragments no free site, and 3 more layers gave no value. The 10 chances that a precursor reacts at a collision were 4.2 decades off, too high in 8, which misses, and is no better than guessing one value for all (rev-vdW-DF2 was 4.0 decades off, too high in 8, and misses). About half of those references are our estimates from the dose that saturates a face, whereas the calculation is for its best site. The 12 chances that H₂ or CH₄ reacts at a collision with a metal were 1.6 decades off, too high in 12, which passes (rev-vdW-DF2 was 1.0 decades off, too high in 10, and passes). The 43 full layers' densities were 27% off, which misses. On metals the outcome was right for 42 of 43 molecules that react on heating, and 18 of 27 that leave whole, which misses. Another 5 of its slowest cases hadn't ended. No rate was checked for a precursor of Mo, Ru or Hf, on a native oxide, or for any precursor on a layer. The SiO₂ slab isn't in its lowest form. The values here count from the slab as it was prepared, unless they say otherwise.", "definitions": "Energies are electronic ones, in eV, with no zero-point term. A binding energy, a top and a reaction energy count from the surface and the molecule apart, and are negative where they lie lower. A reaction's top is its highest saddle, or what stands in for one, and its products may lie higher still. Its barrier is that top above the whole molecule's bound state, as it's given. No barrier was searched between that state and the gas or a path's start, so the desorption barrier is taken as the binding's size. A reaction's values are those of the site where its path was followed, and its product may lie lower at another. A table of the fastest reaction's rates takes each method's own fastest at each temperature. But on a layer each reaction's way in from the gas was followed too, and gives the top where it's the harder step. A layer's loss counts from the intact layer, with any co-reactant apart. It's that of one of the better-held molecules, so a weaker one may go sooner, and the last ones later. A method that has no value for it is given r²SCAN+rVV10's in the fates. Those and the uptakes are a freshly dosed layer's, before any co-reactant. A star marks what is bound to the surface, and ·H a molecule or ligand that has taken up a hydrogen.", "rates": {"about": "Rates are by transition-state theory, from each named method's energies on r²SCAN+rVV10's structures, with a value for each temperature. The spread is the range of the methods' logarithms. rev-vdW-DF2 and optB88-vdW are close kin, so their agreement shows little. Gases are ideal, with their translation, rigid rotation, symmetry number and spin. Calculated vibrations are r²SCAN+rVV10's harmonic ones, of the whole molecule and of the surface's light atoms that it engages. A small imaginary one counts as real, and any under 50 cm⁻¹ is raised to that. Estimated vibrations come from a rule of ours, which turns a gas's rigid motions into soft vibrations and is fitted to calculated ones, so their prefactors are only typical ones. On 919 calculated states, most of them outside that fit, it misses the free energy's thermal part by 12% on average (about 13-fold in a rate at 280 °C), and by far more with bulky ligands, so it's shifted to match a like calculated state where there is one. For a bulky precursor that is bonded or reacting on an insulator's layer, that shift instead comes from fits of ours to how tightly its structure is held, made on about 4,000 calculated states. With each face left out in turn, they miss those states' thermal part by 5% on average (about threefold in a rate at 250 °C). They're less sure in the most crowded states, and at a top that is no saddle. On a conductor's layer the same fits are used, and are less sure, since they were made on insulators. They're corrected there by half of their mean miss on the clean face, for that precursor or else for others. Every site is taken to cover 0.2 nm², to match the calculated one, to ignore its neighbours and to trap each molecule that strikes it while it's empty. Desorption follows from that by detailed balance. “At once” marks a constant over kT/h, about 10¹³ s⁻¹, where this theory fails and no spread is given. A reaction's rate is how fast an unreacted site is converted for good, if that were its only reaction. A product can fall back until its by-product leaves, or until a further step uses it up, which is assumed to take a second. Only the time that a site spends unreacted is counted, so a rate can exceed that step's. A reaction with no barrier, whose product lies below the bound molecule, is taken straight from the gas, with no wait as that molecule, so its rate is an upper limit. A layer's group that leaves as a molecule counts as lost only once it's in the gas. An H atom that splits off an arriving molecule on a metal is assumed not to return. The rate includes the wait for a molecule, so it can't exceed the collisions, and methods that all reach that limit may still differ on the barrier. Tunnelling, other conformers and a weakly bound molecule's free gliding are left out, so the spread isn't the whole error. These are single steps on an ideal face, and not rates of growth.", "celsius": [150, 250, 350], "pressures_Pa": {"precursor": 10, "inhibitor": 100, "co-reactant": 100}}, "surfaces": {"Cu(111)": {"is": "bare Cu(111)", "work_function_eV": {"r²SCAN+rVV10": 4.93}}, "SiO₂": {"is": "amorphous SiO₂ with 4.1 OH per nm²", "note": "This is one patch of 1.5 nm² of one glass, whose sites differ from each other and from other patches'. It has strained small rings, and hollows about 5 Å deep.", "slab's_band_edges_from_the_vacuum_eV": {"r²SCAN+rVV10": {"highest_filled": -8.15, "lowest_empty": -1.93}, "HSE06-D3(BJ)": {"highest_filled": -9.09, "lowest_empty": -1.75}}}}, "precursor_on_the_clean_surfaces": {"Cu(111)": {"cell": "0.88 nm², 64 atoms before the gas, 4×4 k-points and 540 eV", "doubts": ["Some of these results are doubtful; see the notes after them."], "whole_molecule": {"held_by": "5 bonds between its O and the face's Cu", "shortest_distances_Å": {"its O to the face's Cu": 1.96}, "its_most_stretched_bond": "N–O, by 22%", "bader_charge_of_the_bound_molecule_e": -1.46, "binding_energy_eV": {"r²SCAN+rVV10": -1.46, "rev-vdW-DF2": -0.7, "optB88-vdW": -1.02, "spread": "0.76 eV (52%)"}, "vibrations": "calculated", "desorption": {"log10_prefactor_per_second_at_250_C": 18.3, "log10_rate_constant_per_second": {"r²SCAN+rVV10": [1.0, 4.4, 6.6], "rev-vdW-DF2": [10.1, 11.7, 12.8], "optB88-vdW": [6.3, 8.6, 10.2], "spread": [9.1, 7.3, 6.2]}}}, "fastest_reaction_by_r²SCAN+rVV10_at_250_C": {"equation": "Hf(NO₃)₄ → HfN₄O₁₂*, with its ring open", "doubts": ["Some of these results are doubtful; see the notes after them."], "sort": "scission of its N–O bond", "bader_charge_of_the_gas's_atoms_at_its_end_e": -1.49, "reaction_energy_eV": {"r²SCAN+rVV10": -3.5, "rev-vdW-DF2": -2.69, "optB88-vdW": -3.04, "spread": "0.81 eV (23%)"}, "vibrations": "calculated", "notes_on_the_results": {"doubts": ["No barrier was found on the path to its product, so its rate is an upper limit.", "Its reaction energy is that of a lower form of the product, to which no way was calculated."]}}, "log10_rate_of_the_fastest_reaction_per_site_per_second": {"r²SCAN+rVV10": [4.1, 4.0, 4.0], "rev-vdW-DF2": [4.1, 4.0, 4.0], "optB88-vdW": [4.1, 4.0, 4.0], "spread": [0.0, 0.0, 0.0]}, "notes_on_the_results": {"doubts": ["The bound molecule has a bond far longer than in the gas (N–O, by 22%), so it's only loosely called whole."]}}, "SiO₂": {"whole_molecule": {"held_by": "1 bond between its Hf and the face's O and 2 hydrogen bonds between its O and the face's H", "shortest_distances_Å": {"its Hf to the face's O": 2.3, "its O to the face's H": 1.88}, "its_most_stretched_bond": "Hf–O, by 8%", "bader_charge_of_the_bound_molecule_e": -0.08, "binding_energy_eV": {"r²SCAN+rVV10": -1.58, "rev-vdW-DF2": -1.32, "optB88-vdW": -1.7, "HSE06-D3(BJ)": -1.44, "ωB97M-V": -1.6, "spread": "0.38 eV (24%)"}, "vibrations": "calculated", "desorption": {"log10_prefactor_per_second_at_250_C": 20.7, "log10_rate_constant_per_second": {"r²SCAN+rVV10": [3.1, 6.4, 8.7], "rev-vdW-DF2": [6.2, 9.0, 10.8], "optB88-vdW": [1.6, 5.3, 7.7], "HSE06-D3(BJ)": [4.7, 7.8, 9.8], "ωB97M-V": [2.8, 6.3, 8.6], "spread": [4.6, 3.7, 3.1]}}}, "fastest_reaction_by_r²SCAN+rVV10_at_250_C": {"equation": "O–H* + Hf(NO₃)₄ → O–Hf(NO₃)₃* + HNO₃", "sort": "exchange of its NO₃ with the face's O–H", "lengths_at_its_top_Å": {"O–H, parting": 0.97, "H–O, forming": 2.13, "Hf–O, forming": 2.3}, "barrier_eV": {"r²SCAN+rVV10": 1.09, "rev-vdW-DF2": 1.07, "optB88-vdW": 1.18, "HSE06-D3(BJ)": 1.09, "ωB97M-V": 1.05, "spread": "0.13 eV (12%)"}, "top_eV": {"r²SCAN+rVV10": -0.49, "rev-vdW-DF2": -0.25, "optB88-vdW": -0.52, "HSE06-D3(BJ)": -0.35, "ωB97M-V": -0.55, "spread": "0.30 eV (61%)"}, "reaction_energy_with_the_by_product_in_the_gas_eV": {"r²SCAN+rVV10": -0.33, "rev-vdW-DF2": -0.19, "optB88-vdW": -0.35, "HSE06-D3(BJ)": -0.32, "ωB97M-V": -0.33, "spread": "0.16 eV (48%)"}, "the_same_with_the_product_settled_to_a_lower_form_which_the_rates_do_not_use_eV": {"r²SCAN+rVV10": -0.5, "rev-vdW-DF2": -0.39, "optB88-vdW": -0.57, "HSE06-D3(BJ)": -0.51, "ωB97M-V": -0.5, "spread": "0.18 eV (36%)"}, "desorption_barrier_of_the_by_product_eV": {"r²SCAN+rVV10": 0.69, "rev-vdW-DF2": 0.54, "optB88-vdW": 0.64, "HSE06-D3(BJ)": 0.54, "ωB97M-V": 0.65, "spread": "0.15 eV (22%)"}, "vibrations": "calculated", "log10_prefactor_per_second_at_250_C": 14.6}, "log10_rate_of_the_fastest_reaction_per_site_per_second": {"r²SCAN+rVV10": [1.3, 1.4, 0.9], "rev-vdW-DF2": [-0.6, -0.9, -1.2], "optB88-vdW": [0.1, 1.6, 1.0], "HSE06-D3(BJ)": [0.6, 0.1, -0.3], "ωB97M-V": [1.8, 2.0, 1.3], "spread": [2.4, 2.9, 2.5]}}}, "inhibitor_on_the_clean_surfaces": {"Cu(111)": {"cell": "0.88 nm², 64 atoms before the gas, 4×4 k-points and 510 eV", "whole_molecule": {"held_by": "1 bond between its N and the face's Cu", "shortest_distances_Å": {"its N to the face's Cu": 2.21}, "bader_charge_of_the_bound_molecule_e": 0.06, "binding_energy_eV": {"r²SCAN+rVV10": -1.18, "rev-vdW-DF2": -0.86, "optB88-vdW": -0.96, "spread": "0.32 eV (27%)"}, "vibrations": "calculated", "desorption": {"log10_prefactor_per_second_at_250_C": 17.2, "log10_rate_constant_per_second": {"r²SCAN+rVV10": [4.3, 6.8, 8.4], "rev-vdW-DF2": [8.1, 9.8, 11.0], "optB88-vdW": [6.9, 8.9, 10.2], "spread": [3.8, 3.0, 2.6]}}}, "fastest_reaction_by_r²SCAN+rVV10_at_250_C": {"equation": "aniline → NHPh* + H*, by N–H scission", "doubts": ["Some of these results are doubtful; see the notes after them."], "sort": "scission of its N–H bond", "lengths_at_its_top_Å": {"N–H, parting": 1.62}, "bader_charge_of_the_gas's_atoms_at_its_end_e": -0.78, "barrier_eV": {"r²SCAN+rVV10": 1.25, "rev-vdW-DF2": 1.4, "optB88-vdW": 1.56, "spread": "0.31 eV (25%)"}, "reaction_energy_eV": {"r²SCAN+rVV10": -0.78, "rev-vdW-DF2": -0.26, "optB88-vdW": -0.29, "spread": "0.52 eV (67%)"}, "vibrations": "calculated", "log10_prefactor_per_second_at_250_C": 12.5, "notes_on_the_results": {"doubts": ["By r²SCAN+rVV10 at 250 °C its H could return within a second, so its rate holds only if that H is carried off.", "Its reaction energy is that of a lower form of the product, to which no way was calculated."]}}, "log10_rate_of_the_fastest_reaction_per_site_per_second": {"r²SCAN+rVV10": [0.6, 1.4, 1.3], "rev-vdW-DF2": [-3.9, -3.1, -2.5], "optB88-vdW": [-4.7, -3.7, -3.0], "spread": [5.3, 5.1, 4.3]}, "other_reactions": [{"equation": "aniline → C₆H₆N* + H*, by C–H scission", "r²SCAN+rVV10": {"reaction_energy_eV": -0.48}}]}, "SiO₂": {"whole_molecule": {"held_by": "1 hydrogen bond between its N and the face's H", "shortest_distances_Å": {"its N to the face's H": 1.73}, "bader_charge_of_the_bound_molecule_e": 0.11, "binding_energy_eV": {"r²SCAN+rVV10": -1.13, "rev-vdW-DF2": -1.03, "optB88-vdW": -1.3, "HSE06-D3(BJ)": -1.16, "ωB97M-V": -1.17, "spread": "0.27 eV (24%)"}, "vibrations": "calculated", "desorption": {"log10_prefactor_per_second_at_250_C": 17.4, "log10_rate_constant_per_second": {"r²SCAN+rVV10": [5.1, 7.5, 9.0], "rev-vdW-DF2": [6.3, 8.5, 9.9], "optB88-vdW": [3.1, 5.8, 7.7], "HSE06-D3(BJ)": [4.7, 7.2, 8.8], "ωB97M-V": [4.7, 7.1, 8.7], "spread": [3.2, 2.7, 2.2]}}}, "fastest_reaction_by_r²SCAN+rVV10_at_250_C": {"equation": "OH* + aniline → NHPh* + H₂O", "doubts": ["Some of these results are doubtful; see the notes after them."], "sort": "condensation of its N–H with the face's O–H group", "lengths_at_its_top_Å": {"N–H, parting": 1.34, "O–H, parting": 1.34, "Si–N, forming": 1.85, "H–O, forming": 1.18}, "barrier_eV": {"r²SCAN+rVV10": 1.66, "rev-vdW-DF2": 1.54, "optB88-vdW": 1.68, "HSE06-D3(BJ)": 1.67, "ωB97M-V": 1.8, "spread": "0.26 eV (16%)"}, "desorption_barrier_of_the_by_product_eV": {"r²SCAN+rVV10": 0.5, "rev-vdW-DF2": 0.38, "optB88-vdW": 0.46, "HSE06-D3(BJ)": 0.39, "ωB97M-V": 0.47, "spread": "0.12 eV (24%)"}, "vibrations": "calculated", "log10_prefactor_per_second_at_250_C": 11.8, "notes_on_the_results": {"doubts": ["An approximate top stands in for its transition state, so its rate is rough.", "Its top is a saddle that a separate search of ours found, and wasn't converged again here."]}}, "log10_rate_of_the_fastest_reaction_per_site_per_second": {"r²SCAN+rVV10": [-6.4, -4.9, -4.1], "rev-vdW-DF2": [-5.8, -4.7, -4.0], "optB88-vdW": [-6.5, -3.6, -3.0], "HSE06-D3(BJ)": [-6.5, -4.7, -4.0], "ωB97M-V": [-8.1, -5.9, -5.0], "spread": [2.3, 2.3, 2.0]}, "other_reactions": [{"equation": "aniline → NHPh* + H*, by N–H scission, opening one of the face's Si–O bonds", "r²SCAN+rVV10": {"reaction_energy_eV": -0.46}, "notes_on_the_results": {"doubts": ["At 250 °C its product mostly falls back."]}}]}}, "inhibitor_layers": {"Cu(111)": {"form": "a layer of C₆H₆N from aniline, held by N–Cu bonds (aniline → C₆H₆N* + ½ H₂)", "height_Å": 6.4, "bonds_to_the_face": {"N–Cu": {"for_each_molecule": 2.0, "mean_Å": 2.04}}, "share_of_the_face_hidden_from_above": 1.0, "widest_opening_from_above_Å": 0.1, "widest_opening_with_one_missing_Å": 1.8, "energy_of_adding_the_first_eV": {"r²SCAN+rVV10": -0.46, "rev-vdW-DF2": -0.1, "optB88-vdW": -0.18, "spread": "0.36 eV (78%)"}, "loss_by_H₂O": {"equation": "C₆H₆N* + H₂O → aniline + OH*", "doubts": ["Some of these results are doubtful; see the notes after them."], "top_eV": {"r²SCAN+rVV10": 0.11, "rev-vdW-DF2": 0.24, "optB88-vdW": 0.2, "spread": "0.13 eV (118%)"}, "reaction_energy_with_the_by_product_in_the_gas_eV": {"r²SCAN+rVV10": 0.24, "rev-vdW-DF2": 0.18, "optB88-vdW": 0.34, "spread": "0.16 eV (67%)"}, "the_same_with_the_product_settled_to_a_lower_form_which_the_rates_do_not_use_eV": {"r²SCAN+rVV10": 0.1, "rev-vdW-DF2": 0.03, "optB88-vdW": 0.17, "spread": "0.14 eV (140%)"}, "vibrations": "calculated", "log10_rate_per_molecule_per_second": {"r²SCAN+rVV10": [0.7, 0.9, 1.0], "rev-vdW-DF2": [-0.9, -0.4, 0.0], "optB88-vdW": [-0.5, 0.0, 0.3], "spread": [1.6, 1.3, 1.0]}, "notes_on_the_results": {"doubts": ["The layer is crowded, in that its weakest molecule gains 0.6 eV less than a lone one in r²SCAN+rVV10. Any one molecule's loss can relieve that, so a fast loss may only thin the layer."]}}, "notes_on_the_results": {"doubts": ["At 200 °C, with the inhibitor at 100 Pa and what it gives off at 0.1 Pa, this layer's free energy is about 1.2 eV a cell above that of the clean face, by r²SCAN+rVV10 and a lone molecule's thermal terms. So it would fill only with more of the inhibitor, or less of that gas."]}}, "SiO₂": {"form": "a layer of C₆H₆N from aniline, held by N–Si bonds, in place of some of the face's OH (aniline + OH* → C₆H₆N* + H₂O)", "molecules_in_the_cell": 5, "molecules_per_nm2": 3.4, "height_Å": 3.9, "bonds_to_the_face": {"N–Si": {"mean_Å": 1.7}}, "hydrogen_bonds": {"the face's O–H to its N": {"for_each_molecule": 0.2, "mean_Å": 1.78}, "its N–H to the face's O": {"for_each_molecule": 0.2, "mean_Å": 2.17}}, "share_of_the_face_hidden_from_above": 0.81, "widest_opening_from_above_Å": 3.2, "widest_opening_with_one_missing_Å": 4.3, "energy_of_adding_the_first_eV": {"r²SCAN+rVV10": 0.11, "rev-vdW-DF2": 0.12, "optB88-vdW": -0.07, "HSE06-D3(BJ)": -0.05, "ωB97M-V": 0.0, "spread": "0.19 eV (173%)"}, "notes_on_the_results": {"doubts": ["By r²SCAN+rVV10 this form wouldn't be taken up in 100 s at 100 Pa and then stay for a second, between 100 and 300 °C, so the layer may not form.", "At 200 °C, with the inhibitor at 100 Pa and what it gives off at 0.1 Pa, this layer's free energy is about 0.4 eV a cell above that of a layer of 1 molecule, by r²SCAN+rVV10 and a lone molecule's thermal terms. So it would fill only with more of the inhibitor, or less of that gas."]}}}, "precursor_on_a_full_layer": {"Cu(111)": {"note": "These take the layer as given, though r²SCAN+rVV10 doesn't show it to stay at 350 °C.", "cell": "1.48 nm², with 212 atoms in the slab and its layer, 2×2 k-points and a cutoff of 540 eV", "whole_molecule": {"held_by": "no bond or hydrogen bond, going by distances", "shortest_distances_Å": {"its O to an inhibitor's H": 2.52}, "height_of_its_Hf_above_the_undisturbed_layer's_highest_heavy_atom_Å": 4.1, "bader_charge_of_the_bound_molecule_e": -0.22, "binding_energy_eV": {"r²SCAN+rVV10": -0.49, "rev-vdW-DF2": -0.46, "optB88-vdW": -0.67, "spread": "0.21 eV (43%)"}, "vibrations": "estimated", "desorption": {"log10_rate_constant_per_second": {"r²SCAN+rVV10": ["at once", "at once", "at once"], "rev-vdW-DF2": ["at once", "at once", "at once"], "optB88-vdW": [11.0, "at once"]}}}, "fastest_reaction_by_r²SCAN+rVV10_at_250_C": {"equation": "Hf(NO₃)₄ → HfN₄O₁₂*, with its ring open", "doubts": ["Some of these results are doubtful; see the notes after them."], "sort": "scission of its N–O bond", "lengths_at_its_top_Å": {"N–O, parting": 1.52}, "vibrations": "estimated", "log10_prefactor_per_second_at_250_C": 11.8, "notes_on_the_results": {"doubts": ["By r²SCAN+rVV10 at 250 °C its product mostly falls back, so its rate rests on the assumed further step, and would be higher if that is quicker.", "Its saddle wasn't followed down to the reactants and the products.", "The search drew one of the face's own Cu atoms 5.8 Å up, and the energies include that. No barrier to that was calculated.", "The search drew one of the face's own Cu atoms 6.4 Å up in the products, and the energies include that. No barrier to that was calculated.", "The single point of the reaction's top lies 0.30 eV below the run that made its structure, so the two are probably in different electronic states."]}}, "log10_rate_of_the_fastest_reaction_per_site_per_second": {"r²SCAN+rVV10": [-15.0, -14.8, -14.6], "rev-vdW-DF2": [-15.7, -15.4, -15.1], "optB88-vdW": [-10.7, -11.3, -11.7], "spread": [5.0, 4.1, 3.4]}}, "SiO₂": "It wasn't calculated, since this layer isn't shown to stay at any of these temperatures, by any of the methods."}, "precursor_on_a_layer_with_one_molecule_missing": {"Cu(111)": {"note": "These take the layer as given, though r²SCAN+rVV10 doesn't show it to stay at 350 °C.", "cell": "1.48 nm², with 199 atoms in the slab and its layer, 2×2 k-points and a cutoff of 540 eV", "whole_molecule": {"held_by": "no bond or hydrogen bond, going by distances", "shortest_distances_Å": {"its O to an inhibitor's H": 2.49}, "height_of_its_Hf_above_the_undisturbed_layer's_highest_heavy_atom_Å": 3.2, "bader_charge_of_the_bound_molecule_e": -0.21, "binding_energy_eV": {"r²SCAN+rVV10": -0.5, "rev-vdW-DF2": -0.44, "optB88-vdW": -0.69, "spread": "0.25 eV (50%)"}, "vibrations": "estimated", "desorption": {"log10_rate_constant_per_second": {"r²SCAN+rVV10": ["at once", "at once", "at once"], "rev-vdW-DF2": ["at once", "at once", "at once"], "optB88-vdW": [10.8, 12.1, 13.0]}}}, "fastest_reaction_by_r²SCAN+rVV10_at_250_C": {"doubts": ["Some of these results are doubtful; see the notes after them."], "sort": "scission of its N–O bond", "reaction_energy_eV": {"r²SCAN+rVV10": -0.5, "rev-vdW-DF2": 0.14, "optB88-vdW": -0.4, "spread": "0.64 eV (128%)"}, "vibrations": "estimated", "log10_prefactor_per_second_at_250_C": 10.7, "notes_on_the_results": {"doubts": ["A constrained structure stands in for its transition state, so its rate is rough.", "Its top is a structure with the whole precursor held where its way in between the inhibitors was hardest in the learned potential. That top, and so the barrier, are those of getting in between the inhibitors, and not of the change in bonds."]}}, "log10_rate_of_the_fastest_reaction_per_site_per_second": {"rev-vdW-DF2": [-24.3, -20.2, -17.7], "optB88-vdW": [-20.7, -17.4, -15.1]}, "other_reactions": [{"equation": "[C₆H₆N]* + Hf(NO₃)₄ → NO₃* + [C₆H₆N]Hf(NO₃)₃, where the inhibitor's group is in square brackets", "doubts": ["Its way in between the inhibitors wasn't followed all the way from the gas, and may have a higher point.", "Some of these results are doubtful; see the notes after them."], "r²SCAN+rVV10": {"reaction_energy_with_the_by_product_in_the_gas_eV": 0.81}, "notes_on_the_results": {"doubts": ["Its saddle wasn't followed down to the reactants and the products.", "The surface without what leaves was built afresh from the undisturbed layer, which gave a lower form than the search's own. No path to that form was searched.", "The search drew one of the face's own Cu atoms 2.1 Å up, and the energies include that. No barrier to that was calculated."]}}]}, "SiO₂": "It wasn't calculated, since this layer isn't shown to stay at any of these temperatures, by any of the methods."}, "comparison": {"about": "These are calculated steps on ideal slabs, and no forecast of whether or where a film grows, even where the methods agree. A rule that we built on such steps called 22 of 50 published cases of selective deposition rightly (44%), where always saying “no selectivity” gets 25. What follows comes from the same states as the rates above. The precursor's uptake is how often an empty site gains it for at least a second. Where the bound molecule stays that long, every collision is assumed to count, less any that a calculated saddle before that state turns back. Otherwise it's the collisions times the chance of its likeliest reaction that leaves its central atom there. It has a range where a product can fall back or carry that atom off, or where the whole molecule, if it ignored its neighbours, would fill most sites but leaves within a second, as the further step that uses that state up takes a second or no time. Where r²SCAN+rVV10 has a by-product leave within that second, its calculated exit is the further step, and gives no range. By our own criterion the inhibitor stays where a lone molecule takes the layer's form within 100 s at 100 Pa, and then can't return to the gas within a second. A form that loses an H to a metal, or an acidic one to a bare metallic nitride's N or a metal's adsorbed O (whose hop to the metal is assumed), stays instead unless it's over 0.2 eV uphill in free energy, with that H adsorbed or gone as H₂ at 0.1 Pa, and always where we lack the H's energy. The layer is then taken to be complete, unless heat removes one of its molecules, or takes one over the top of a scission on a metal (other than a β hydrogen's), within a second, which may only thin it, and the precursor then has no rate. Nor has it where a form that wouldn't last crosses such a top, or loses one of two fragments other than H, sooner than it returns to the gas. Otherwise, where no form stays the surface is taken to be clean, though a few molecules may still break there, and where only another form does, whose layer wasn't calculated, the precursor has no rate. A layer is full by our own cut-off on what a further molecule gains, and a missing molecule's site is as it was before the inhibitor came. Further bonds, cross-links and reactions of a molecule's leftover ligands are left out, and only a few sorts of loss were searched. A form that has given off a by-product is assumed not to return, though on a hydroxylated oxide it might, by taking a neighbouring OH's proton.", "the_inhibitor's_fate": {"Cu(111)": {"note": "These leave out its decomposition, which has no calculated rate.", "r²SCAN+rVV10": ["stays but may not fill its layer", "stays only if its by-product can't return", "doesn't stay"], "rev-vdW-DF2": ["doesn't stay", "doesn't stay", "doesn't stay"], "optB88-vdW": ["doesn't stay", "doesn't stay", "doesn't stay"]}, "SiO₂": {"r²SCAN+rVV10": ["reacts too slowly to stay", "reacts too slowly to stay", "reacts too slowly to stay"], "rev-vdW-DF2": ["reacts too slowly to stay", "reacts too slowly to stay", "reacts too slowly to stay"], "optB88-vdW": ["reacts too slowly to stay", "reacts too slowly to stay", "reacts too slowly to stay"], "HSE06-D3(BJ)": ["reacts too slowly to stay", "reacts too slowly to stay", "reacts too slowly to stay"], "ωB97M-V": ["reacts too slowly to stay", "reacts too slowly to stay", "reacts too slowly to stay"]}}, "log10_of_the_precursor's_uptake_on_Cu(111)_over_that_on_SiO₂": {"without the inhibitor": {"r²SCAN+rVV10": ["0.0 to 1.8", 2.6, 3.2], "rev-vdW-DF2": [4.7, 5.0, 5.2], "optB88-vdW": ["0.0 to 1.5", 2.4, 3.0], "spread": [4.7, 2.6, 2.2]}}, "at_250_C": {"the inhibitor": "By r²SCAN+rVV10, on Cu(111) the inhibitor stays only if its by-product can't return, and on SiO₂ it reacts too slowly to stay. On Cu(111) the layer's form lasts only if the H that it loses is carried off. On Cu(111) H₂O removes a better-held molecule of the layer in about 10^-1 s (C₆H₆N* + H₂O → aniline + OH*, +0.2 eV), which may only thin it, as it's crowded. What that leaves can differ from the calculated gap. On Cu(111) the full layer's free energy is about 1.7 eV a cell above that of the clean face, with its by-product at 0.1 Pa, so it may not fill. On Cu(111) no rate is given for the layer's loss by heat. On SiO₂ the inhibitor would react in about 10^4.9 s, so a longer dose or a slightly lower barrier would leave some of it. On SiO₂ the inhibitor's own barrier is rough, as its top is no saddle. By rev-vdW-DF2 and optB88-vdW, on Cu(111) it doesn't stay.", "without the inhibitor": "By r²SCAN+rVV10, on Cu(111) the precursor is taken up by reacting (Hf(NO₃)₄ → HfN₄O₁₂*, with its ring open), at about 10^4 s⁻¹. On Cu(111) DFT didn't search for a barrier on the way to that path's start, so the rate may be too high. On SiO₂ the precursor is taken up by reacting (O–H* + Hf(NO₃)₄ → O–Hf(NO₃)₃* + HNO₃), at about 10^1 s⁻¹. Its calculated uptake is at least tenfold faster on Cu(111) by all 3 methods. It's over 1 s⁻¹ on both by r²SCAN+rVV10 and optB88-vdW."}}, "run_times": {"about": "Measured hours of all the calculations that this pair draws on, most of which other records share. A card is a GPU.", "programs": ["dft", "dft", "PET-MAD-S 1.6.0", "dft-python", "simple-dftd3 1.7"], "r²SCAN+rVV10": {"core_hours": 1349.08, "card_hours": 0.17}, "rev-vdW-DF2": {"core_hours": 222.97}, "optB88-vdW": {"core_hours": 230.72}, "HSE06-D3(BJ)": {"core_hours": 3.68, "card_hours": 0.12}, "ωB97M-V": {"core_hours": 16.13, "card_hours": 0.25}, "searches, and other runs": {"core_hours": 842.84, "card_hours": 0.27}}}